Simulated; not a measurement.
{"formula": "VWO4", "space_group": "P-1", "property": "quasiparticle band gap", "method": {"name": "G₀W₀ from HSE06, without phonons or spin–orbit coupling", "program": "VASP 6.6.1", "known_error": "In our tests on 15 magnetic insulators of 3d metals, G₀W₀ from HSE06 was within 0.45 eV of the measured gap, mostly an optical one, in five of divalent manganese, and 0.8 to 1.8 eV too wide in the others, but in one more, which r²SCAN leaves nearly without a gap, it was 1.1 eV too narrow."}, "notes": ["Whether the gap is direct is judged in the zone of the magnetic cell, which is twice as large as the crystal's primitive cell and folds its bands.", "Spin–orbit coupling on W could move the gap by tenths of an eV or more, either way.", "VASP gives the quasiparticle levels, in the ground state's magnetic order, and our own scripts extrapolate them in k-points and basis and interpolate them between k-points.", "The remaining notes are on the crystal's structure and ground state.", "The gap in r²SCAN+U may be too narrow, but a U on Mo or W can also open a gap in a crystal that is really a metal.", "The magnetic orders were compared without spin–orbit coupling, which is strong on W, and can change which is lowest.", "r²SCAN+U can choose the wrong magnetic order, or give one to a crystal that really has none."], "caution": "Some of these results are doubtful; see the notes after them.", "values": {"band_gap_eV": 1.56, "gap_type": "indirect, but nearly direct", "least_direct_gap_eV": 1.61, "numerical_error_eV": 0.13, "band_gap_with_spin_orbit_eV": null, "band_gap_in_HSE06_eV": 1.23, "quasiparticle_weight_at_valence_top": 0.76, "quasiparticle_weight_at_conduction_bottom": 0.77}, "structure": {"cell": {"a": 4.61, "b": 5.147, "c": 5.496, "alpha": 88.43, "beta": 90.14, "gamma": 89.74}, "sites": [["V", "2i", -0.0075, 0.2546, 0.1525], ["W", "2i", 0.4984, 0.7566, 0.3334], ["O", "2i", 0.2255, 0.5899, 0.1257], ["O", "2i", 0.2298, 0.0967, 0.8717], ["O", "2i", 0.2743, 0.0787, 0.3769], ["O", "2i", 0.2853, 0.5924, 0.621]], "relaxed_in": "r²SCAN+U (U = 1 eV on V and 3 eV on W)", "starting_structure": "a calculated one from the Open Quantum Materials Database"}, "ground_state": {"method": "r²SCAN+U", "program": "our DFT code", "energy_above_hull_meV_per_atom": 35, "band_gap_eV": 1.03, "band_gap_with_spin_orbit_eV": 1.03, "magnetic_order": "antiferromagnetic"}, "notes_on_the_results": {"notes": ["The d orbitals of V and W are filled as in the ground state, but neither HSE06 nor G₀W₀ has a U.", "Other k-points, in another valley or along a flat band, lie so near an edge in energy that whether the gap is direct is too close to tell.", "In r²SCAN+U the valence-band top lies elsewhere.", "By their charge within the atoms' spheres, at the nearest k-points that were calculated, the states at the top are 63% W d and 16% O p, and those at the bottom 49% W d and 26% V d. In these runs HSE06's own gap is 1.23 eV. The electrons' permittivity ε∞, in the RPA on HSE06's orbitals, is 5.5 on the finest mesh. The quasiparticles' weights Z are 0.76 at the top and 0.77 at the bottom.", "Convergence: meshes of 8 and 12 k-points, with the screening and the empty bands cut off at 100 eV, put the two edge states 1.47 eV apart. Extrapolating the mesh changes that by +0.02 eV, and extrapolating the basis by +0.08 eV. These steps are numerical, and only their sum is G₀W₀'s gap. The basis's effect was found by G₀W₀ from r²SCAN+U on a coarse mesh, with cutoffs of up to 330 eV, and carried to these states by a fit on their orbitals. The gap's numerical error is about ±0.13 eV, mostly from the basis.", "With spin–orbit coupling and the spins along c, the gap is 1.51 eV. The shifts are those of like states in self-consistent r²SCAN+U, at the edges' k-points and others near them in energy. That run has a U of 4 eV, starts from the collinear filling of the d orbitals, and tries no other. These values with the coupling are unsure, since on W the coupling may be strong enough to reorder a shell or to bring another level to the gap, which such shifts would miss.", "HSE06 can hold up moments and open a false gap in a compound of a 4d or 5d metal that is really a metal, as many ruthenates and molybdates are.", "The remaining notes are on the crystal's structure and ground state.", "The crystal lies 35 meV per atom above another structure of this formula, one built by analogy with a form of CrWO₄, in space group Cmmm.", "A U works against bonds between atoms of Mo or W, and favours moments in their place. In this crystal, atoms of Mo or W have moments, and their polyhedra share edges or faces. Not all such neighbours really bond. But if these do, their moments, their couplings and the gap may be false, and a form with shorter bonds may be more stable. An oxide may also seem much more stable than it is: of 36 with such moments, the U lowered the energy above the hull in 28, and by over 100 meV per atom in 11."]}, "run_times": {"this_property": ["Our DFT code, r²SCAN+U single point with band energies (24 atoms, 160 k-points, bands at 5 k-points, spin-polarised): 36 s on 16 vCPUs (Intel Xeon)."]}}